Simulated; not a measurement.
{"formula": "Cs2OsO2F4", "space_group": "I4/mmm", "property": "spin–orbit splittings at the band edges", "method": {"name": "r²SCAN with spin–orbit coupling", "program": "dft", "known_error": "In our tests on 11 semiconductors with no atom heavier than tellurium, r²SCAN's split-off energies were typically 5% under the measured ones (in Carrier and Wei, arXiv:cond-mat/0403409), while its gaps are usually too narrow, and its spin splittings have had only one test against measurement (Sakano et al., arXiv:1205.3005)."}, "notes": ["The bands, and so the gap, were made self-consistent with spin–orbit coupling, with no atom moved.", "The crystal has an inversion, which with time reversal keeps every level twofold, so no band's spins are split.", "Coordinates of k are in the reciprocal axes of the conventional cell.", "The remaining notes are on the crystal's structure and ground state.", "The gap in r²SCAN is typically 20 to 30% too narrow, by our tests."], "caution": "The crystal's structure or ground state is in some doubt; see the notes after the results.", "structure": {"cell": {"a": 6.551, "c": 8.749}, "sites": [["Cs", "4d", 0, 0.5, 0.25], ["Os", "2a", 0, 0, 0], ["O", "4e", 0, 0, 0.1986], ["F", "8h", 0.2137, 0.2137, 0]], "relaxed_in": "r²SCAN", "starting_structure": "a calculated one, made by putting other elements into a structure from the Materials Project or the Crystallography Open Database and relaxing it with the learned potential PET-OMat"}, "values": {"r²SCAN_gap_without_the_coupling_eV": 1.62, "r²SCAN_gap_with_the_coupling_eV": 1.59, "valence_top_at": "zone-boundary point k = (0.5, 0.5, 0)", "conduction_bottom_at": "zone-boundary point k = (0.5, 0.5, 0)", "valence_spin_splitting_meV": 0, "valence_spin_splitting_coefficient_α_eV_Å": 0, "conduction_spin_splitting_meV": 0, "conduction_spin_splitting_coefficient_α_eV_Å": 0}, "ground_state": {"method": "r²SCAN", "program": "dft", "energy_above_hull_meV_per_atom": 9, "magnetic_order": "none"}, "notes_on_the_results": {"notes": ["Without the coupling, neither edge is a threefold level that lies clear of the other bands, so no split-off energy is given.", "The remaining notes are on the crystal's structure and ground state.", "The crystal lies 9 meV per atom above another structure of this formula, one from Alexandria in space group C2/m."]}, "run_times": {"this_property": ["r²SCAN+SOC single point with band energies (9 atoms, 75 k-points, with a search for the band edges over many further k-points): 10 s on 16 vCPUs (AMD EPYC)."]}}